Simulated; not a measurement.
{"formula": "La2CoNi3", "space_group": "R-3m", "property": "altermagnetism and spin splitting", "method": {"name": "r²SCAN", "program": "dft", "known_error": "Its classing of a given order agreed with a second analysis for all 137 antiferromagnets in our tests, so it is as sure as the calculated order and structure."}, "notes": ["The remaining notes are on the crystal's structure and ground state.", "r²SCAN puts the magnetic metals Cr, Fe and Co too low in energy beside many of their compounds, so one that has been made can seem unstable, most of all where that element is among its competing phases.", "r²SCAN can give a metal moments that are too large, or that the real one lacks, and can choose the wrong order."], "caution": "The crystal's structure or ground state is in some doubt; see the notes after the results.", "structure": {"cell": {"a": 5.16, "c": 12.732}, "sites": [["La", "6c", 0, 0, 0.3756], ["Ni", "9d", 0.5, 0, 0.5], ["Co", "3a", 0, 0, 0]], "relaxed_in": "r²SCAN", "starting_structure": "a guess, made by putting other elements into a known structure and scaling its cell"}, "values": {"is_altermagnet": false, "largest_spin_moment_within_a_sphere_μB": 1.27}, "ground_state": {"method": "r²SCAN", "program": "dft", "energy_above_hull_meV_per_atom": 82, "magnetic_order": "antiferromagnetic"}, "notes_on_the_results": {"notes": ["In the calculated order, spins are opposed in 2/3 of the Co–Co pairs at 5.16 Å and in 1/3 at 5.19 Å. The real crystal's pattern can be another.", "It isn't an altermagnet, since a translation takes one spin's atoms to the other's, which makes the two spins' bands the same at every k-point. None of the orders that were searched is one.", "The remaining notes are on the crystal's structure and ground state.", "In its magnetic order, a distortion strains the crystal by up to 1.4% and shifts atoms by up to 0.01 Å, which is averaged out in the structure that is given."]}}